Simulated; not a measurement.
{"formula": "ZnAl2Se3S", "space_group": "P1", "property": "surface energy and band edges", "of": {"face": "(0 1 0)", "terminations": ["Se, with Zn at 0.61 Å, Se at 1.21 Å and Al at 1.91 Å beneath it as cut", "S, with Al at 0.54 Å beneath it as cut"]}, "method": {"name": "r²SCAN on a slab", "program": "dft"}, "notes": ["The cut breaks 3.0 Al–Se (2.40 Å) and 3.0 Zn–S (2.36 Å) bonds per nm², for the two new faces together.", "The slab's two sides differ, so its energy and stress are their means, and any pair of numbers is in the order of the terminations.", "The slab is bare and stoichiometric. A learned potential (PET-OMat) chose its cut.", "The remaining notes are on the crystal's structure and ground state.", "The gap in r²SCAN is typically 20 to 30% too narrow, by our tests."], "caution": "Some of these results are doubtful; see the notes after them.", "structure": {"cell": {"a": 5.504, "b": 5.517, "c": 6.625, "alpha": 114.62, "beta": 113.78, "gamma": 90.62}, "sites": [["Zn", "1a", 0, 0, 0], ["Al", "1a", 0.5109, 0.5101, 0.9999], ["Al", "1a", 0.7537, 0.2659, 0.5098], ["Se", "1a", 0.1349, 0.1237, 0.7368], ["Se", "1a", 0.3843, 0.8765, 0.2668], ["Se", "1a", 0.8911, 0.4033, 0.2669], ["S", "1a", 0.63, 0.6201, 0.7523]], "relaxed_in": "r²SCAN", "starting_structure": "a calculated one from the Open Quantum Materials Database", "slab": {"atoms": 35, "thickness_A": 24.5, "surface_cell": {"a": 5.5, "b": 6.63, "gamma": 66.2}}}, "values": {"mean_surface_energy_J_per_m2": null, "ionisation_energy_eV": null, "electron_affinity_eV": null}, "ground_state": {"method": "r²SCAN", "program": "dft", "energy_above_hull_meV_per_atom": 6, "magnetic_order": "none"}, "notes_on_the_results": {"notes": ["As cut, the slab has an electric field inside, from a polar cut or from charge that passes between its sides, and it wasn't relaxed. Another termination of this face needn't have one. Such a field tilts a slab's levels, and makes its energy depend on its thickness. So its figures are unreliable, and none is given as a value."], "on_the_method": {"known_error": "None applies, since it gives no value."}}, "run_times": {"this_property": ["The learned potential PET-OMat, first guess at the structure, which DFT may not use (7 atoms): 6 s on 4 vCPUs (AMD EPYC).", "The learned potential PET-OMat, screening and relaxations of candidate slabs, 6 runs (at most 128 atoms): from 41 s (1 face) to 3.6 min (13 faces) on 16 vCPUs, summing to 8.9 min.", "r²SCAN single point, 25 runs: from 20 s (42 atoms, 6 k-points, cell with vacuum) to 2.1 min (35 atoms, 90 k-points, cell with vacuum) on 16 vCPUs (AMD EPYC), summing to 24 min.", "r²SCAN single point, 6 runs: from 10 s (7 atoms, 80 k-points) to 16 s (14 atoms, 40 k-points) on 4 vCPUs (AMD EPYC), summing to 75 s.", "r²SCAN relaxation in a fixed cell, 2 runs (6 k-points, cell with vacuum): 52 s (56 atoms, 8 steps) and 53 s (42 atoms, 11 steps) on 16 vCPUs (AMD EPYC).", "r²SCAN single point with band energies (56 atoms, 8 k-points, bands at 22 k-points, cell with vacuum): 99 s on 16 vCPUs (AMD EPYC).", "r²SCAN single point with band energies, 2 runs (7 atoms, bands at 1 k-point): 10 s (48 k-points) and 11 s (4×4×4 k-mesh) on 4 vCPUs (AMD EPYC).", "HSE06 single point (7 atoms, 4×4×4 k-mesh): 16 s on 16 vCPUs (AMD EPYC).", "HSE06 single point (42 atoms, 6 k-points, cell with vacuum): 1.9 min on 16 vCPUs (AMD EPYC).", "Together these used 10 vCPU-hours.", "These runs were for 8 cuts of its faces together."]}}